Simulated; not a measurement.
{"formula": "La2Pd3Ga2", "space_group": "Cmcm", "property": "relaxed structure and formation energy", "method": {"name": "r²SCAN", "program": "dft", "known_error": "On alloys and other crystals with few anions or none in our tests, it missed measured formation enthalpies by 0.05 eV per atom and volumes by 1.5% on average. Its competing phases and elements may have used any of our builds. Put on one zero, their energies agreed within 0.13 meV per atom in nine of ten, but about one magnetic run in fifty ended in another state."}, "notes": ["A learned potential took the relaxation's first steps, and DFT finished it. No distortion of lower symmetry was looked for, except any that an order of spins or orbitals brings, so the crystal may be unstable against one.", "The hull is built from a list of measured and predicted phases of these elements, in the same method. Most of those were relaxed by a learned potential and then loosely by DFT, which in a few left the potential's cell as it was.", "In our tests the cohesive energies of 22 transition metals missed by 0.4 eV per atom on average, and a compound carries its elements' errors in proportion.", "The states at the Fermi level are averaged over about 0.1 eV.", "A label such as La1 counts that element's sites, in the structure's order.", "The formation energy is relative to double hcp La, fcc Pd (ferromagnetic in r²SCAN, unlike the real metal; the moments lower that metal by about 10 meV per Pd atom) and α-Ga.", "Our list of phases has no other structure of this formula, so none was compared."], "structure": {"cell": {"a": 4.203, "b": 19.343, "c": 7.3}, "sites": [["La", "4c", 0, 0.0627, 0.25], ["La", "4c", 0, 0.8499, 0.25], ["Pd", "4c", 0, 0.2276, 0.25], ["Pd", "8f", 0, 0.4332, 0.0475], ["Ga", "8f", 0, 0.305, 0.5603]], "relaxed_in": "r²SCAN", "before_relaxation": {"source": "a calculated one from the Alexandria database", "space_group": "Cmcm", "cell": {"a": 4.211, "b": 19.501, "c": 7.341}, "sites": [["La", "4c", 0, 0.0615, 0.25], ["La", "4c", 0, 0.8492, 0.25], ["Pd", "4c", 0, 0.2278, 0.25], ["Pd", "8f", 0, 0.4335, 0.0493], ["Ga", "8f", 0, 0.3062, 0.5598]]}}, "values": {"formation_energy_eV_per_atom": -0.869, "energy_above_hull_meV_per_atom": 26, "cohesive_energy_eV_per_atom": 4.56, "band_gap_eV": 0.0, "states_at_fermi_level_per_eV_per_atom": 0.56, "unenhanced_sommerfeld_coefficient_mJ_per_K2_per_mol_of_atoms": 1.32, "density_g_per_cm3": 8.24, "volume_Å3_per_atom": 21.19, "magnetic_order": "none", "dimensions_of_bonding": 3, "is_polar": false, "nearest_neighbours_Å": {"Pd–Ga": 2.59, "La–Pd": 3.02}, "neighbours": {"La1": "9 Pd (4 at 3.02, 1 at 3.19 and 4 at 3.59 Å), 4 Ga at 3.59 Å and 5 La (2 at 4.02, 1 at 4.12 and 2 at 4.20 Å)", "La2": "6 Pd (4 at 3.03 and 2 at 3.16 Å), 6 Ga (4 at 3.21 and 2 at 3.30 Å) and 5 La (2 at 4.02, 1 at 4.12 and 2 at 4.20 Å) [2 more Pd at 3.95 Å]", "Pd1": "6 Ga (4 at 2.59 and 2 at 2.72 Å) and 3 La (2 at 3.16 and 1 at 3.19 Å)", "Pd2": "1 Ga at 2.60 Å, 2 Pd at 2.68 and 2.96 Å and 6 La (2 at 3.02, 2 at 3.03 and 2 at 3.59 Å)", "Ga": "4 Pd (2 at 2.59, 1 at 2.60 and 1 at 2.72 Å), 3 Ga (1 at 2.77 and 2 at 3.12 Å) and 3 La (2 at 3.21 and 1 at 3.30 Å)"}, "lowest_mixture_of_other_formulas": [{"formula": "LaPd2Ga", "space_group": "Pnma", "share_of_atoms": 0.571, "formation_energy_eV_per_atom": -0.898, "structure_is_from": "the Materials Project"}, {"formula": "LaPdGa", "space_group": "Pnma", "share_of_atoms": 0.429, "formation_energy_eV_per_atom": -0.89, "structure_is_by_analogy": true}], "energy_above_that_mixture_meV_per_atom": 26}, "notes_on_the_results": {"notes": ["The relaxed crystal is itself among the listed phases, one from Alexandria.", "No lower state came from starting with parallel or opposed spins."]}, "run_times": {"relaxation_and_ground_state": ["The learned potential PET-MAD, first guess at the structure, which DFT may not use (14 atoms): 15 s on 4 vCPUs (AMD EPYC).", "r²SCAN single point, 9 runs: from 9 s (14 atoms, 36 k-points, spin-polarised) to 31 s (28 atoms, 60 k-points, spin-polarised, light settings) on 16 vCPUs (AMD EPYC), summing to 2.7 min.", "r²SCAN single point, 3 runs (14 atoms, light settings): from 19 s (135 k-points) to 23 s (135 k-points, spin-polarised) on 4 vCPUs, summing to 63 s.", "r²SCAN relaxation, 2 runs (14 atoms, 5 steps): 15 s (160 k-points) and 57 s (320 k-points) on 16 vCPUs.", "r²SCAN single point with band energies (14 atoms, 144 k-points, bands at 168 k-points): 83 s on 4 vCPUs (AMD EPYC).", "Together these used 74 vCPU-minutes."]}}